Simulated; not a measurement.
{"formula": "LiPb", "space_group": "Pm-3m", "property": "plasma frequency and Fermi velocity", "method": {"name": "r²SCAN", "program": "The DFT code and BoltzTraP2 26.3.1", "known_error": "In our tests on 28 metals, its plasma frequencies missed the measured ones by 13% in the median and were mostly too high, most of all in the magnets Fe and FeSn, at 1.7 and 2.6 times the measured."}, "notes": ["BoltzTraP2 interpolated the bands from 385 irreducible k-points. The sums over the Fermi surface are at 300 K, without spin–orbit coupling. The plasma frequency is Drude's, unscreened. All electrons are taken to have one mean free path λ, which isn't calculated. Correlations that make electrons heavier are left out."], "structure": {"cell": {"a": 3.54}, "sites": [["Li", "1a", 0, 0, 0], ["Pb", "1b", 0.5, 0.5, 0.5]], "relaxed_in": "r²SCAN", "starting_structure": "a measured one from the Crystallography Open Database"}, "values": {"plasma_frequency_eV": 9.8, "rms_fermi_velocity_1e5_m_per_s": 15.9, "resistivity_times_mean_free_path_1e-16_ohm_m2": 8.28}, "ground_state": {"method": "r²SCAN", "program": "dft", "energy_above_hull_meV_per_atom": 0, "magnetic_order": "none"}, "notes_on_the_results": {"notes": ["The remaining notes are on the crystal's structure and ground state.", "The crystal's relaxation began in space group R-3m with 2 atoms in the primitive cell, and ended within 0.03 Å of the higher symmetry of space group Pm-3m."]}, "run_times": {"this_property": ["r²SCAN single point with band energies, 5 runs (2 atoms, 11×11×11 k-mesh): from 4 s to 7 s (both of those: bands at 320 k-points) on 4 vCPUs (AMD EPYC), summing to 28 s.", "BoltzTraP2, band interpolation and Boltzmann transport, 3 runs (2 atoms, 3 bands): from 8 s (70 irreducible k-points) to 9 s (385 irreducible k-points) on 4 vCPUs (Intel Xeon), summing to 25 s.", "Together these used 3.5 vCPU-minutes."]}}